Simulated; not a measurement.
{"formula": "CaBeAsF", "space_group": "P4/nmm", "property": "effective masses", "method": {"name": "r²SCAN without spin–orbit coupling or phonons, as the bare bands' conductivity masses, averaged over each edge's carriers at 300 K", "program": "The DFT code and BoltzTraP2 26.3.1", "known_error": "In our tests against HSE06 with spin–orbit coupling, r²SCAN's mean masses were 8% off for the electrons of 12 semiconductors and 13% off for the holes of nine, which were mostly too light."}, "notes": ["A carrier's mass is the harmonic mean over directions.", "The distance to the next band is the least at one k-point, among the states within 0.1 eV of the edge.", "Spin–orbit coupling splits a degenerate valence top, and can make the holes' density-of-states mass lighter.", "The remaining notes are on the crystal's structure and ground state.", "The gap in r²SCAN is typically 20 to 30% too narrow, by our tests."], "values": {"electron_mass_mₑ": 0.41, "electron_masses_by_direction_mₑ": {"in the ab plane": 0.29, "along c": 2.5}, "electron_density_of_states_mass_mₑ": 0.55, "effective_density_of_conduction_states_at_300_K_per_cm3": 1e+19, "conduction_bottom_at": "Γ", "distance_to_the_next_conduction_band_eV": 0.48, "hole_mass_mₑ": 0.43, "hole_masses_by_direction_mₑ": {"in the ab plane": 0.29, "along c": 32}, "hole_density_of_states_mass_mₑ": 3.7, "effective_density_of_valence_states_at_300_K_per_cm3": 1.8e+20, "valence_top_at": "Γ", "distance_to_the_next_valence_band_eV": 0.0}, "structure": {"origin_choice": 2, "cell": {"a": 3.793, "c": 8.626}, "sites": [["Ca", "2c", 0.25, 0.25, 0.3457], ["Be", "2a", 0.75, 0.25, 0], ["As", "2c", 0.25, 0.25, 0.8436], ["F", "2b", 0.75, 0.25, 0.5]], "relaxed_in": "r²SCAN", "starting_structure": "a calculated one, made by putting other elements into a structure from the Materials Project or the Crystallography Open Database and relaxing it with the learned potential PET-OMat"}, "ground_state": {"method": "r²SCAN", "program": "dft", "energy_above_hull_meV_per_atom": 0, "magnetic_order": "none"}, "notes_on_the_results": {"notes": ["Two bands meet at the valence top, to within 5 meV."]}, "run_times": {"this_property": ["r²SCAN single point with band energies, 3 runs (8 atoms, 72 k-points): from 3 s (bands at 1 k-point) to 10 s (bands at 106 k-points) on 4 vCPUs (AMD EPYC), summing to 18 s.", "r²SCAN single point with band energies, 4 runs (8 atoms, 72 k-points): from 5 s (bands at 247 k-points) to 7 s (bands at 320 k-points) on 16 vCPUs (AMD EPYC), summing to 24 s.", "BoltzTraP2, band interpolation and Boltzmann transport (8 atoms, 3 bands, 635 irreducible k-points): 20 s on 4 vCPUs (Intel Xeon).", "Together these used 8.9 vCPU-minutes."]}}